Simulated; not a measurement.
{"formula": "LiRhO2", "space_group": "R-3m", "property": "spin–orbit splittings at the band edges", "method": {"name": "r²SCAN with spin–orbit coupling", "program": "dft", "known_error": "In our tests on 11 semiconductors with no atom heavier than tellurium, r²SCAN's split-off energies were typically 5% under the measured ones (in Carrier and Wei, arXiv:cond-mat/0403409), while its gaps are usually too narrow, and its spin splittings have had only one test against measurement (Sakano et al., arXiv:1205.3005)."}, "notes": ["The bands, and so the gap, were made self-consistent with spin–orbit coupling, with no atom moved.", "The crystal has an inversion, which with time reversal keeps every level twofold, so no band's spins are split.", "Coordinates of k are in the reciprocal axes of the conventional cell.", "The remaining notes are on the crystal's structure and ground state.", "In our tests on compounds of Rh, Ir, Pd, Pt or Au with oxygen or a halogen, the gap in r²SCAN was typically 30 to 50% narrower than HSE06's, which may itself be too wide."], "values": {"r²SCAN_gap_without_the_coupling_eV": 1.85, "r²SCAN_gap_with_the_coupling_eV": 1.85, "valence_top_at": "near k = (0.22, 0, 1)", "conduction_bottom_at": "near k = (0.28, 0, 1.07)", "valence_spin_splitting_meV": 0, "valence_spin_splitting_coefficient_α_eV_Å": 0, "conduction_spin_splitting_meV": 0, "conduction_spin_splitting_coefficient_α_eV_Å": 0}, "structure": {"cell": {"a": 3.04, "c": 14.09}, "sites": [["Li", "3a", 0, 0, 0], ["Rh", "3b", 0, 0, 0.5], ["O", "6c", 0, 0, 0.2434]], "relaxed_in": "r²SCAN", "starting_structure": "a calculated one from the Materials Project"}, "ground_state": {"method": "r²SCAN", "program": "dft", "energy_above_hull_meV_per_atom": 0, "magnetic_order": "none"}, "notes_on_the_results": {"notes": ["Without the coupling, neither edge is a threefold level that lies clear of the other bands, so no split-off energy is given."]}, "run_times": {"this_property": ["r²SCAN+SOC single point with band energies (4 atoms, 256 k-points, with a search for the band edges over many further k-points): 6 s on 4 vCPUs (AMD EPYC)."]}}